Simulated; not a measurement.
{"formula": "MoS2", "space_group": "R3m", "property": "a dopant's or impurity's charge states, levels and formation energy", "of": {"defect": "Au on Mo's site"}, "series": ["Guests on Mo's site in MoS2 (R3m)", "Au on Mo's site in different crystals"], "results": {"r²SCAN+rVV10": {"method": {"name": "r²SCAN+rVV10 supercell at one k-point, searched from several starting structures in PBEsol, corrected for its size, and set against HSE06's band edges, with the energies of the states that are stable or nearly so from a larger supercell of 96 atoms at four k-points", "program": "VASP 6.6.1 for the supercells and the alignment of the band edges, and our DFT code for the host's permittivities, gap in HSE06 and competing phases, with our own scripts for the search, the relaxations and the size correction", "known_error": "As it's run here, against 33 measured levels of 4d and 5d metals on a site (21 in Si or Ge), this method was 0.18 eV off on average, or 14% of the gap (35% at worst), and mostly too high, where guessing mid-gap is 26% off. Any that it didn't find in the gap (5) count as at its edge. That passed our mark. The tests of the method as it's run here weren't blind: the calculation, and our rules for which values count, were refined after results on those cases had been seen, though nothing was fitted to them. Formation energies were checked only for 8 interstitial 3d metals in Si, and were 0.43 eV (16%) from measured ones on average, and mostly too low.", "formation_energies": "They are VASP's, all lowered by 0.03 eV, which is our DFT code's difference from it on single points at a charge of −1, each with its own elements. That is because VASP's PAW files here are lighter."}, "values": {"host_band_gap_in_HSE06_eV": 1.43, "stable_charges": [1, 0, -1, -2], "transition_levels": [{"charges": "+1/0", "above_valence_band_eV": 0.22, "below_conduction_band_eV": 1.2}, {"charges": "0/-1", "above_valence_band_eV": 0.59, "below_conduction_band_eV": 0.83}, {"charges": "-1/-2", "above_valence_band_eV": 1.11, "below_conduction_band_eV": 0.31}], "formation_energy_with_fermi_level_at_valence_band_top_eV": {"+2": 4.33, "+1": 4.08, "0": 4.3, "-1": 4.9, "-2": 6.01, "-3": 7.47}, "formation_energy_with_fermi_level_in_mid_gap_eV": 4.18, "growth_for_these_energies": {"favours_the_defect": "most", "chemical_potentials_from_elements_at_0_K_eV": {"Au": -0.18, "Mo": -2.97}, "in_equilibrium_with": ["elemental S", "solid AuS from our own calculations"]}, "unpaired_electrons": {"+1": null, "0": null, "-1": null, "-2": 1}, "capture_of_a_carrier": {"check_of_the_relaxation_energy": {"method": "r²SCAN+rVV10 in VASP, on its own structures, corrected for each cell's size", "in_the_first_supercell_at_one_k_point_eV": 0.05, "in_96_atoms_with_four_k_points_eV": 0.04}, "charge_before": 0, "captures": "electron", "zero_phonon_line_eV": 0.83, "relaxation_energy_eV": 0.05, "mean_phonon_energy_meV": null, "huang_rhys_factor": null, "classical_barrier_to_nonradiative_capture_eV": null, "emission_peak_if_radiative_eV": 0.78, "emission_width_at_300_K_eV": 0.12}}, "bader_charges": {"method": "Bader's partition of r²SCAN+rVV10's density in our DFT code, on VASP's structures and spins, in units of e. They are usually much smaller than formal charges.", "by_the_cell's_charge": {"+1": {"guest": 0.31, "atom_that_it_replaces": 1.33, "nearest_neighbours": [{"element": "Mo", "count": 2, "mean_charge": 1.39, "in_the_perfect_crystal": 1.33}, {"element": "S", "count": 5, "mean_charge": -0.47, "in_the_perfect_crystal": -0.66}]}, "0": {"guest": 0.31, "atom_that_it_replaces": 1.33, "nearest_neighbours": [{"element": "Mo", "count": 2, "mean_charge": 1.36, "in_the_perfect_crystal": 1.33}, {"element": "S", "count": 5, "mean_charge": -0.51, "in_the_perfect_crystal": -0.66}]}, "−1": {"guest": 0.31, "atom_that_it_replaces": 1.33, "nearest_neighbours": [{"element": "Mo", "count": 2, "mean_charge": 1.35, "in_the_perfect_crystal": 1.33}, {"element": "S", "count": 5, "mean_charge": -0.54, "in_the_perfect_crystal": -0.66}]}, "−2": {"guest": 0.29, "atom_that_it_replaces": 1.33, "nearest_neighbours": [{"element": "Mo", "count": 2, "mean_charge": 1.3, "in_the_perfect_crystal": 1.33}, {"element": "S", "count": 4, "mean_charge": -0.54, "in_the_perfect_crystal": -0.66}]}}}, "second_code": {"method": "Our DFT code repeated the stable states in r²SCAN+rVV10 as single points on VASP's structures and spins, with its own PAW files and its own energies of the elements. It then searched each for a lower electronic state, with the spin free and the atoms held. The structures, the band edges, any change in a larger supercell and any hydrogen-like estimate are taken from the first calculation, so those aren't checked.", "levels_above_valence_band": {"(+1/0)": {"VASP_eV": 0.22, "dft_eV": 0.22, "difference_as_percent_of_the_gap": -0.4}, "(0/−1)": {"VASP_eV": 0.59, "dft_eV": 0.58, "difference_as_percent_of_the_gap": -1.0}, "(−1/−2)": {"VASP_eV": 1.11, "dft_eV": 1.09, "difference_as_percent_of_the_gap": -2.0}}, "formation_energy_from_the_elements_in_mid_gap": {"VASP_eV": 7.01, "dft_eV": 6.97, "difference_as_percent": -0.4}, "search_by_charge": {"+1": "It found no state more than 0.05 eV lower.", "0": "It found no state more than 0.05 eV lower.", "−1": "It found no state more than 0.05 eV lower.", "−2": "It found no state more than 0.05 eV lower."}}}, "HSE06": {"method": {"name": "HSE06 supercell at one k-point, with the atoms relaxed from where r²SCAN+rVV10 left them after a search in PBEsol, and corrected for its size, with r²SCAN+rVV10's changes of energy in a larger supercell of 96 atoms at four k-points", "program": "Our DFT code, after the semilocal runs in VASP 6.6.1, with our own scripts for the search, the relaxations and the size correction", "known_error": "As it's run here, against 33 measured levels of 4d and 5d metals on a site (21 in Si or Ge), this method was 0.12 eV off on average, or 10% of the gap (32% at worst), and mostly too high, where guessing mid-gap is 26% off. Any that it didn't find in the gap (6) count as at its edge. That passed our mark. The tests of the method as it's run here weren't blind: the calculation, and our rules for which values count, were refined after results on those cases had been seen, though nothing was fitted to them."}, "values": {"host_band_gap_eV": 1.3, "stable_charges": [1, 0, -1, -2], "transition_levels": [{"charges": "+1/0", "above_valence_band_eV": 0.05, "below_conduction_band_eV": 1.25}, {"charges": "0/-1", "above_valence_band_eV": 0.42, "below_conduction_band_eV": 0.88}, {"charges": "-1/-2", "above_valence_band_eV": 0.98, "below_conduction_band_eV": 0.32}], "capture_of_a_carrier": {"charge_before": -2, "captures": "hole", "zero_phonon_line_eV": 0.98, "relaxation_energy_eV": 0.05, "mean_phonon_energy_meV": null, "huang_rhys_factor": null, "classical_barrier_to_nonradiative_capture_eV": null, "emission_peak_if_radiative_eV": 0.93, "emission_width_at_300_K_eV": 0.12}}}, "DD-RSH-CAM": {"method": {"name": "DD-RSH-CAM supercell at one k-point, with the atoms relaxed from where r²SCAN+rVV10 left them after a search in PBEsol, and corrected for its size, with r²SCAN+rVV10's changes of energy in a larger supercell of 96 atoms at four k-points", "program": "Our DFT code, after the semilocal runs in VASP 6.6.1, with our own scripts for the search, the relaxations and the size correction", "known_error": "As it's run here, against 31 measured levels of 4d and 5d metals on a site (21 in Si or Ge), this method was 0.17 eV off on average, or 13% of the gap (32% at worst), and mostly too high, where guessing mid-gap is 25% off. Any that it didn't find in the gap (6) count as at its edge. That passed our mark. It gave no value for 2 more. The tests of the method as it's run here weren't blind: the calculation, and our rules for which values count, were refined after results on those cases had been seen, though nothing was fitted to them."}, "values": {"host_band_gap_eV": 1.32, "stable_charges": [1, 0, -1, -2], "transition_levels": [{"charges": "+1/0", "above_valence_band_eV": 0.03, "below_conduction_band_eV": 1.29}, {"charges": "0/-1", "above_valence_band_eV": 0.43, "below_conduction_band_eV": 0.89}, {"charges": "-1/-2", "above_valence_band_eV": 0.99, "below_conduction_band_eV": 0.33}], "capture_of_a_carrier": {"charge_before": -2, "captures": "hole", "zero_phonon_line_eV": 0.99, "relaxation_energy_eV": 0.05, "mean_phonon_energy_meV": null, "huang_rhys_factor": null, "classical_barrier_to_nonradiative_capture_eV": null, "emission_peak_if_radiative_eV": 0.94, "emission_width_at_300_K_eV": 0.12}}}}, "agreement": "The functionals r²SCAN+rVV10, HSE06 and DD-RSH-CAM agree that this defect can turn positive (a donor level) or negative (an acceptor level), and that it is stable at a charge of +1, 0, −1 and −2. A level counts here however deep it is, and needn't dope the crystal. Of the levels that can be compared, (+1/0) differs most: r²SCAN+rVV10, HSE06 and DD-RSH-CAM put it 15%, 4% and 2% of the way up their gaps, and differ by 13% of the gap. These results aren't independent: the hybrids start from r²SCAN+rVV10's structures and spins, or from each other's, and try no other charge, and r²SCAN+rVV10 takes HSE06's band edges. At a charge of −1 their spins differ, with a net moment of 2 μB in r²SCAN+rVV10, 0 μB in HSE06 and 0 μB in DD-RSH-CAM.", "formation_energy_from_the_elements_in_mid_gap": {"about": "The guest comes from its element at 0 K, and any atom that it replaces returns to its own, so no compound limits their chemical potentials. The Fermi level is in the middle of HSE06's gap, and each method has its own lowest charge there. The elements have r²SCAN's structures and magnetic orders in each method, but for weak moments and moves worth under 0.05 eV, and any change that r²SCAN found in a larger supercell is added in each. Unless it's noted otherwise, the r²SCAN and rev-vdW-DF2 values are VASP's, shifted by our DFT code's difference from it on single points in r²SCAN. The HSE06 value comes from the same code and supercells as its levels, with no dispersion forces. The rev-vdW-DF2 value comes from single points in VASP on r²SCAN's structures and spins, at each charge within 0.5 eV of the lowest in r²SCAN. HSE06's and rev-vdW-DF2's formation energies haven't been checked against measurements. HSE06's value rests on elemental Mo, and a hybrid is poorly suited to a metal with partly filled d bands.", "r²SCAN+rVV10": {"program": "VASP, shifted towards our DFT code", "charge": -1, "energy_eV": 6.97}, "HSE06": {"program": "our DFT code", "charge": -1, "energy_eV": 7.15, "by_charge_with_fermi_level_at_valence_band_top_eV": {"+1": 7.33, "0": 7.38, "−1": 7.79, "−2": 8.78}}, "rev-vdW-DF2": {"program": "VASP, shifted towards our DFT code", "charge": -1, "energy_eV": 6.74}, "agreement": {"on_the_sign": "they agree", "spread_eV": 0.41, "spread_as_percent_of_the_mean_size": 6}}, "explaining_quantities": {"about": "These are for the first supercell, and the charges that came out stable, except those whose energy is only an estimate. Each functional relaxes from the last one's structure, and stops once it's predicted to gain under 8 meV more (16 in r²SCAN, after its first step), so distances may be a few hundredths of an Å off its own minimum, or still the last one's. One k-point can split bonds that should be equal, by as much as 6% for a soft centre in a narrow gap, and so a splitting of that size doesn't show a real distortion. A guest's move off its site may be false too. Orbitals are Kohn–Sham ones at the supercell's one k-point, which misses the band edges, and count from that functional's own valence-band top with no correction for the cell's charge, so they aren't transition levels. The nearest atoms needn't all be bonded.", "host_band_edges_on_r²SCAN+rVV10's_structure_with_the_mean_potentials_aligned": {"r²SCAN+rVV10": {"valence_band_top_eV": 0.0, "conduction_band_bottom_eV": 1.03}, "HSE06": {"valence_band_top_eV": -0.29, "conduction_band_bottom_eV": 1.14}}, "host_static_permittivity_in_r²SCAN_principal_values": [5.9, 14.9, 14.9], "r²SCAN+rVV10": {"moments_and_shares": "within VASP's atomic spheres", "nearest_atoms_of_the_replaced_atom_Å": {"S": [2.4, 2.4, 2.4, 2.4, 2.4, 2.4]}, "by_charge": {"+1": {"is_settled": false, "no_atom_moved_in_this_functional": true, "nearest_atoms_Å": {"S": [2.37, 2.37, 2.37, 2.39, 2.61], "Mo": [2.85, 2.85]}, "guest_off_its_site_Å": 0.54, "largest_move_of_a_host_atom_Å": 0.26, "the_cell's_moment_μB": 2, "moment_on_the_guest_μB": 0.05, "highest_filled_orbital": {"eV": -0.21, "percent_on_the_guest": 4}, "lowest_empty_orbital": {"eV": 0.16, "percent_on_the_guest": 5}}, "0": {"is_settled": false, "no_atom_moved_in_this_functional": true, "nearest_atoms_Å": {"S": [2.37, 2.37, 2.37, 2.37, 2.83], "Mo": [2.85, 2.85]}, "guest_off_its_site_Å": 0.51, "largest_move_of_a_host_atom_Å": 0.18, "the_cell's_moment_μB": 3, "moment_on_the_guest_μB": 0.14, "highest_filled_orbital": {"eV": -0.03, "percent_on_the_guest": 10}, "lowest_empty_orbital": {"eV": 0.27, "percent_on_the_guest": 4}}, "-1": {"is_settled": false, "no_atom_moved_in_this_functional": true, "nearest_atoms_Å": {"S": [2.35, 2.35, 2.36, 2.37, 2.84], "Mo": [2.81, 2.81]}, "guest_off_its_site_Å": 0.58, "largest_move_of_a_host_atom_Å": 0.19, "the_cell's_moment_μB": 2, "moment_on_the_guest_μB": 0.12, "highest_filled_orbital": {"eV": 0.1, "percent_on_the_guest": 7}, "lowest_empty_orbital": {"eV": 0.39, "percent_on_the_guest": 11}}, "-2": {"nearest_atoms_Å": {"S": [2.33, 2.33, 2.34, 2.34], "Mo": [2.81, 2.81]}, "guest_off_its_site_Å": 0.61, "largest_move_of_a_host_atom_Å": 0.14, "the_cell's_moment_μB": 1, "moment_on_the_guest_μB": 0.03, "highest_filled_orbital": {"eV": 0.25, "percent_on_the_guest": 11}, "lowest_empty_orbital": {"eV": 0.57, "percent_on_the_guest": 3}}}}, "HSE06": {"moments_and_shares": "Hirshfeld's and Voronoi's, in our DFT code", "nearest_atoms_of_the_replaced_atom_Å": {"S": [2.39, 2.39, 2.39, 2.39, 2.39, 2.39]}, "by_charge": {"+1": {"nearest_atoms_Å": {"S": [2.35, 2.36, 2.36, 2.37, 2.62], "Mo": [2.85, 2.85]}, "guest_off_its_site_Å": 0.55, "largest_move_of_a_host_atom_Å": 0.26, "the_cell's_moment_μB": 2, "moment_on_the_guest_μB": 0.07, "highest_filled_orbital": {"eV": -0.34, "percent_on_the_guest": 3}, "lowest_empty_orbital": {"eV": 0.58, "percent_on_the_guest": 10}}, "0": {"nearest_atoms_Å": {"S": [2.35, 2.35, 2.35, 2.35, 2.84], "Mo": [2.86, 2.86]}, "guest_off_its_site_Å": 0.51, "largest_move_of_a_host_atom_Å": 0.19, "the_cell's_moment_μB": 3, "moment_on_the_guest_μB": 0.17, "highest_filled_orbital": {"eV": -0.17, "percent_on_the_guest": 10}, "lowest_empty_orbital": {"eV": 0.69, "percent_on_the_guest": 4}}, "-1": {"nearest_atoms_Å": {"S": [2.34, 2.34, 2.34, 2.34, 2.87], "Mo": [2.81, 2.81]}, "guest_off_its_site_Å": 0.58, "largest_move_of_a_host_atom_Å": 0.18, "the_cell's_moment_μB": 0, "moment_on_the_guest_μB": -0.07, "highest_filled_orbital": {"eV": -0.14, "percent_on_the_guest": 4}, "lowest_empty_orbital": {"eV": 0.76, "percent_on_the_guest": 10}}, "-2": {"nearest_atoms_Å": {"S": [2.32, 2.32, 2.33, 2.33], "Mo": [2.81, 2.81]}, "guest_off_its_site_Å": 0.62, "largest_move_of_a_host_atom_Å": 0.15, "the_cell's_moment_μB": 1, "moment_on_the_guest_μB": 0.04, "highest_filled_orbital": {"eV": 0.15, "percent_on_the_guest": 11}, "lowest_empty_orbital": {"eV": 0.95, "percent_on_the_guest": 2}}}}, "DD-RSH-CAM": {"moments_and_shares": "Hirshfeld's and Voronoi's, in our DFT code", "nearest_atoms_of_the_replaced_atom_Å": {"S": [2.39, 2.39, 2.39, 2.39, 2.39, 2.39]}, "by_charge": {"+1": {"nearest_atoms_Å": {"S": [2.36, 2.36, 2.37, 2.38, 2.63], "Mo": [2.86, 2.86]}, "guest_off_its_site_Å": 0.54, "largest_move_of_a_host_atom_Å": 0.26, "the_cell's_moment_μB": 2, "moment_on_the_guest_μB": 0.07, "highest_filled_orbital": {"eV": -0.32, "percent_on_the_guest": 3}, "lowest_empty_orbital": {"eV": 0.59, "percent_on_the_guest": 9}}, "0": {"nearest_atoms_Å": {"S": [2.36, 2.36, 2.36, 2.36, 2.84], "Mo": [2.87, 2.87]}, "guest_off_its_site_Å": 0.5, "largest_move_of_a_host_atom_Å": 0.19, "the_cell's_moment_μB": 3, "moment_on_the_guest_μB": 0.16, "highest_filled_orbital": {"eV": -0.19, "percent_on_the_guest": 9}, "lowest_empty_orbital": {"eV": 0.72, "percent_on_the_guest": 4}}, "-1": {"nearest_atoms_Å": {"S": [2.34, 2.35, 2.35, 2.36, 2.87], "Mo": [2.82, 2.82]}, "guest_off_its_site_Å": 0.57, "largest_move_of_a_host_atom_Å": 0.18, "the_cell's_moment_μB": 0, "moment_on_the_guest_μB": -0.07, "highest_filled_orbital": {"eV": -0.14, "percent_on_the_guest": 3}, "lowest_empty_orbital": {"eV": 0.79, "percent_on_the_guest": 10}}, "-2": {"nearest_atoms_Å": {"S": [2.33, 2.33, 2.34, 2.34], "Mo": [2.82, 2.82]}, "guest_off_its_site_Å": 0.6, "largest_move_of_a_host_atom_Å": 0.15, "the_cell's_moment_μB": 1, "moment_on_the_guest_μB": 0.04, "highest_filled_orbital": {"eV": 0.13, "percent_on_the_guest": 10}, "lowest_empty_orbital": {"eV": 0.98, "percent_on_the_guest": 2}}}}}, "structure": {"host": {"relaxed_in": "r²SCAN+rVV10", "relaxed_by": "our DFT code", "cell": {"a": 3.175, "c": 18.585}, "sites": [["Mo", "3a", 0, 0, 0], ["S", "3a", 0, 0, 0.2497], ["S", "3a", 0, 0, 0.417]], "starting_structure": "a measured one from the Crystallography Open Database"}, "defect_in_r²SCAN+rVV10": {"supercell_vectors_Å": [[6.351, -3.667, -6.195], [0.0, 7.333, -6.195], [6.351, 3.667, 6.195]], "the_16_nearest_atoms_from_the_guest_by_charge_Å": {"+1, not settled": [["S", 1.32, -1.31, -1.46], ["S", -0.46, 1.81, -1.46], ["S", 1.17, -1.22, 1.67], ["S", -0.47, 1.64, 1.66], ["S", -2.01, -1.15, -1.21], ["Mo", 2.83, -0.29, 0.15], ["Mo", 1.16, 2.59, 0.15], ["S", -2.17, -1.26, 1.92], ["Mo", 1.2, -3.1, 0.19], ["Mo", -2.08, 2.6, 0.19], ["S", 2.77, 1.61, -1.38], ["S", 2.72, 1.57, 1.71], ["Mo", -2.06, -3.03, 0.31], ["Mo", -3.65, -0.26, 0.31], ["S", -0.48, -3.92, -1.3], ["S", -3.63, 1.55, -1.31]], "0, not settled": [["S", -1.69, -0.43, -1.6], ["S", 1.69, -0.43, -1.6], ["S", 1.75, -0.47, 1.53], ["S", -1.75, -0.47, 1.53], ["S", 0.0, 2.43, 1.44], ["Mo", 1.66, -2.32, -0.06], ["Mo", -1.66, -2.32, -0.06], ["S", 0.0, 2.5, -1.7], ["Mo", 3.29, 0.49, -0.07], ["Mo", -3.29, 0.49, -0.07], ["S", 0.0, -3.19, 1.48], ["S", 0.0, -3.17, -1.61], ["Mo", -1.58, 3.32, -0.11], ["Mo", 1.58, 3.32, -0.11], ["S", 3.15, 2.35, 1.45], ["S", -3.15, 2.35, 1.45]], "-1, not settled": [["S", -1.69, -0.36, -1.6], ["S", 1.69, -0.36, -1.6], ["S", 1.76, -0.41, 1.53], ["S", -1.76, -0.41, 1.53], ["Mo", -1.68, -2.25, -0.06], ["Mo", 1.68, -2.25, -0.06], ["S", 0.0, 2.46, 1.41], ["S", 0.0, 2.53, -1.68], ["Mo", 3.3, 0.59, -0.08], ["Mo", -3.3, 0.59, -0.08], ["S", 0.0, -3.11, 1.47], ["S", 0.0, -3.09, -1.61], ["Mo", 1.59, 3.38, -0.12], ["Mo", -1.59, 3.38, -0.11], ["S", 3.17, 2.43, 1.45], ["S", -3.17, 2.43, 1.45]], "-2": [["S", -1.69, -0.33, -1.58], ["S", 1.69, -0.33, -1.58], ["S", 1.71, -0.36, 1.56], ["S", -1.71, -0.36, 1.56], ["Mo", -1.68, -2.25, -0.02], ["Mo", 1.68, -2.25, -0.02], ["S", 0.0, 2.56, 1.51], ["S", 0.0, 2.58, -1.6], ["Mo", 3.29, 0.61, -0.03], ["Mo", -3.29, 0.61, -0.03], ["S", 0.0, -3.08, 1.51], ["S", 0.0, -3.08, -1.56], ["Mo", -1.57, 3.44, -0.04], ["Mo", 1.57, 3.44, -0.04], ["S", 3.15, 2.45, 1.5], ["S", -3.15, 2.45, 1.51]]}}}, "notes": {"on all the methods": ["Charges from +3 to −5 were calculated, in a supercell of 48 atoms whose images lie 9.6 Å apart. There, at one mean-value k-point, away from Γ, VASP relaxed 121 defect structures with PBEsol, and then, with r²SCAN+rVV10, the best at each charge that the defect held. A relaxation stops, often at its first step in the second functional, once it is predicted to gain under 4 meV more in the first or 8 meV in the second (16 after its first step), and that gain is counted. One that runs out of steps may have up to 50 meV left. The size correction (after Kumagai and Oba) uses a static permittivity of 5.9 to 14.9 by axis. That correction takes the crystal as uniform, and served for the search's comparisons of sites, structures and spins in PBEsol and r²SCAN+rVV10, and for relaxation energies. For the formation energies and levels it was then replaced, in each functional and supercell, by a like correction for a Gaussian charge in a stack of dielectric slabs, one for each layer, with 0.7 Å of vacuum between them and the same overall permittivities. That includes a dipole across the nearest gap between layers, whose size was matched to the far atoms' potentials. None of the tests against measurements used the slabs. Of the structures in PBEsol, 72 began from random distortions, at charges of +2, +1, 0, −1, −2 and −3. Where PBEsol left other forms near the best there, the lowest few were relaxed in r²SCAN+rVV10 too. That stage found no clearly lower state that is counted. Since the first supercell's size can decide between close structures, seven more of them, at charges of +1, 0, −1, −2 and −3, were relaxed in r²SCAN+rVV10 in a larger one too. No clearly lower state came of that. Its best at −4 and −5 was so far from stable in PBEsol that it was taken no further.", "Only the nearest neighbours are listed, so longer bonds may be left out.", "Every value leaves out spin–orbit coupling, which in r²SCAN+rVV10 narrows the host's gap by 0.03 eV (3%). It is strong in the 5d shell of Au, so any level or spin that involves that shell is less sure.", "The host was relaxed with its symmetry kept. On a coarser k-mesh that both codes took, VASP's gap with the supercell's PAW files differs from our DFT code's in HSE06 by +0.014 eV (+1.0%), and in DD-RSH-CAM by +0.005 eV (+0.4%).", "DD-RSH-CAM's share of exact exchange comes from the electronic permittivity in r²SCAN, and wasn't made self-consistent. Fitted to the screening in the random-phase approximation on r²SCAN's bands, its inverse range is 1.39 Å⁻¹.", "The search can still miss a lower structure. In 91 settled defects of a random sample, twelve further random starting structures at each charge that they held lowered the least energy at some Fermi level by over 0.1 eV in 11, in r²SCAN's first supercell. The median of those falls was 0.4 eV (17% of the gap), and the largest 1.9 eV. Counting unstable charges too, 27 of 424 states fell by over 0.1 eV. This record's values include no such further random structures.", "To scale any error here, 0.1 eV is 7% of this crystal's gap in HSE06. The tests and other runs of ours that the methods' notes cite mostly used earlier builds of the programs."], "on r²SCAN+rVV10": ["Aligned by the mean electrostatic potential, HSE06's valence-band top lies 0.29 eV below r²SCAN+rVV10's, and its conduction-band bottom 0.11 eV above r²SCAN+rVV10's, whose gap is 1.03 eV with the supercell's settings. Unless it is said below, a deep level stays put while those edges move, so its depth changes by that edge's shift.", "With r²SCAN+rVV10, VASP also relaxed the states that are stable or nearly so in a larger supercell, of 96 atoms whose images lie 12.7 Å apart, and corrected them likewise. That changed their energies by +0.11 eV at +2, +0.10 eV at +1, +0.12 eV at 0, +0.09 eV at −1, +0.17 eV at −2 and +0.07 eV at −3. In that cell they and the perfect crystal were last relaxed with four k-points in place of one, which by itself changed their energies by up to 0.11 eV. But at +2 the run with four can't be used, as it didn't finish, moved the far atoms too or brought one of the defect's levels into a band. So the energy there is less sure, and takes that change from the nearest charge that has its own. The results include those changes, while the structures and the relaxation that follows a capture are the first cell's. Any other charge takes the change of the nearest one that was repeated. Counting from the valence-band top, the first cell alone gave (+1/0) at 0.20 eV; (0/−1) at 0.63 eV; (−1/−2) at 1.04 eV.", "At a charge of −1, with two unpaired electrons and 64% of the atoms' spin on four Mo, it has 5 S at 2.35 to 2.84 Å and 2 Mo at 2.81 Å, where Mo had 6 S at 2.40 Å (of which 1 S is now 3.04 Å away), and lies 0.6 Å off the site. At a charge of −2, with one unpaired electron and 71% of the atoms' spin on two Mo, it has 4 S at 2.34 Å and 2 Mo at 2.81 Å, where Mo had 6 S at 2.40 Å (of which 2 S are now 2.97 to 3.03 Å away), and lies 0.6 Å off the site. At a charge of 0, with three unpaired electrons and 76% of the atoms' spin on six Mo, it has 5 S at 2.37 to 2.83 Å and 2 Mo at 2.85 Å, where Mo had 6 S at 2.40 Å (of which 1 S is now 3.02 Å away), and lies 0.5 Å off the site. At a charge of +1, with two unpaired electrons and 75% of the atoms' spin on four Mo, it has 5 S at 2.37 to 2.61 Å and 2 Mo at 2.85 Å, where Mo had 6 S at 2.40 Å (of which 1 S is now 3.16 Å away), and lies 0.5 Å off the site.", "At a charge of 0 the defect can capture an electron from the conduction-band bottom, which frees 0.83 eV. The atoms then move, by 1.2 amu^½ Å in mass-weighted distance, and give 0.05 eV to phonons, so the emission peaks at 0.78 eV. They relax too little within the cell for the phonons' energy to be told from noise, but by a classical estimate the band is 0.12 eV wide at half its height at 300 K. As it came, that energy is 32 meV, for a Huang–Rhys factor of 1.5, which is only for information. The two states' parabolas cross 3.2 eV up, which is the classical barrier to capture without light. Any error in HSE06's gap passes into these energies. This isn't the light of a transition within Au's own d or f shells, which wasn't calculated. With so little relaxation the barrier can't be told from noise either. In our tests of an earlier version of this method in GaN, emission peaks were 0.15 to 0.9 eV too low, or 4 to 26% of its gap.", "Each layer's mean position in its plane was held, since in a supercell one defect can make whole layers slide, as it couldn't in a large crystal. Where Au has a partly filled d or f shell, its levels are less sure, since r²SCAN misplaces such a shell. The spin isn't settled, since in the first supercell, with no unpaired electrons the charge of +1 lies only about 0.03 eV higher than with two; and with one unpaired electron the charge of 0 lies only about 0.01 eV higher than with three; and with no unpaired electrons the charge of −1 lies only about 0.03 eV higher than with two.", "With the Fermi level at the valence-band top, the formation energy is 5.09 eV at a charge of +3. By these runs that charge is never stable, and in a larger cell the defect may not keep it.", "At a charge of +2, where it isn't stable, the last carriers may be the band's own, which only so small a cell holds near the defect. The size correction reaches 1.5 eV in the first supercell, so the energy at a charge of −3 is less sure. The level (+1/0) lies inside r²SCAN's own valence band, and would leave the gap if it moved with that edge to HSE06's.", "The chemical potentials rest on energies at 0 K in r²SCAN+rVV10, by our DFT code, of the elements, the host and any competing phases, each relaxed within its symmetry and searched for lower magnetic states in small cells. Those phases were picked from lists of known and predicted crystals by earlier calculations and learned potentials' estimates, so one may have been missed. Unmeasured cells that seem to be only the host with a little of the guest weren't counted.", "The potentials depend on a compound of which our lists have no measured structure. If it isn't really so stable, the defect would usually cost less."], "on HSE06": ["Our DFT code then relaxed the perfect cell and twelve of the defect's structures in HSE06, on the same lattice but without dispersion forces. The perfect cell's atoms moved by up to 0.02 Å, which gained 0.12 eV, and the defect's structures were given the same moves beforehand. The valence-band top and the gap of 1.30 eV are HSE06's by our DFT code for the crystal's own cell, whose atoms were relaxed likewise, but on a k-mesh and with its symmetry kept. That narrowed the gap by 0.13 eV.", "At each structure's end our DFT code searched for a lower electronic state, with the net spin free. The atoms were held in that search, so it can miss a state that is lower only once they have moved. At a charge of −1 the state that counts is that search's, with opposed moments and no net spin, and lies 0.06 eV below the state with two unpaired electrons from which the search began, which is part of its gain on relaxing.", "With r²SCAN+rVV10, VASP also relaxed the states that are stable or nearly so in a larger supercell, of 96 atoms whose images lie 12.7 Å apart, and corrected them likewise. That changed their energies by +0.11 eV at +2, +0.10 eV at +1, +0.12 eV at 0, +0.09 eV at −1, +0.17 eV at −2 and +0.07 eV at −3. In that cell they and the perfect crystal were last relaxed with four k-points in place of one, which by itself changed their energies by up to 0.11 eV. But at +2 the run with four can't be used, as it didn't finish, moved the far atoms too or brought one of the defect's levels into a band. So the energy there is less sure, and takes that change from the nearest charge that has its own. HSE06 wasn't run in that cell, and its energies at those charges are given the same changes. Any other charge takes the change of the nearest one that was repeated.", "As the Fermi level rises through the gap, the defect's charge goes from +1 to 0, then −1, then −2. (+1/0) lies 0.05 eV above the valence-band top and 1.25 eV below the conduction-band bottom. (0/−1) lies 0.42 eV above the valence-band top and 0.88 eV below the conduction-band bottom. (−1/−2) lies 0.98 eV above the valence-band top and 0.32 eV below the conduction-band bottom.", "Counting from the valence-band top, the study from r²SCAN+rVV10's energies, in HSE06's gap of 1.43 eV on r²SCAN's structure, has (+1/0) at 0.22 eV; (0/−1) at 0.59 eV; (−1/−2) at 1.11 eV.", "At a charge of −1, it has 4 S at 2.34 Å and 2 Mo at 2.81 Å, where Mo had 6 S at 2.39 Å (of which 2 S are now 2.87 to 3.05 Å away), and lies 0.6 Å off the site. At a charge of 0, with three unpaired electrons and 70% of the atoms' spin on six Mo, it has 5 S at 2.35 to 2.84 Å and 2 Mo at 2.86 Å, where Mo had 6 S at 2.39 Å (of which 1 S is now 3.02 Å away), and lies 0.5 Å off the site. At a charge of −2, with one unpaired electron and 54% of the atoms' spin on two Mo, it has 4 S at 2.32 Å and 2 Mo at 2.81 Å, where Mo had 6 S at 2.39 Å (of which 2 S are now 2.98 to 3.03 Å away), and lies 0.6 Å off the site. At a charge of +1, with two unpaired electrons and 69% of the atoms' spin on four Mo, it has 5 S at 2.35 to 2.62 Å and 2 Mo at 2.85 Å, where Mo had 6 S at 2.39 Å (of which 1 S is now 3.16 Å away), and lies 0.5 Å off the site.", "The defect's own relaxation in HSE06 gained 0.01 eV at +3, 0.03 eV at +2, 0.01 eV at +1, 0.01 eV at 0, 0.08 eV at −1, 0.02 eV at −2 and 0.01 eV at −3.", "At a charge of −2 the defect can capture a hole from the valence-band top, which frees 0.98 eV. The atoms then move, by 1.4 amu^½ Å in mass-weighted distance, and give 0.05 eV to phonons, so the emission peaks at 0.93 eV. They relax too little within the cell for the phonons' energy to be told from noise, but by a classical estimate the band is 0.12 eV wide at half its height at 300 K. As it came, that energy is 37 meV, for a Huang–Rhys factor of 1.4, which is only for information. The two states' parabolas cross 4.2 eV up, which is the classical barrier to capture without light. Any error in HSE06's gap passes into these energies. This isn't the light of a transition within Au's own d or f shells, which wasn't calculated. With so little relaxation the barrier can't be told from noise either. This hybrid's light, as it's calculated here, wasn't checked against measurement. This capture's relaxation rests on one k-point in the first supercell, and has no usable check on more. ", "Each layer's mean position in its plane was held, since in a supercell one defect can make whole layers slide, as it couldn't in a large crystal. Where Au has a partly filled d or f shell, its levels are less sure, since its starting structures and spins come from semilocal functionals, and a hybrid too can misplace such a shell.", "The level (+1/0) lies so near the valence-band top that the charge +1 may not be stable."], "on DD-RSH-CAM": ["Our DFT code then relaxed the perfect cell and twelve of the defect's structures in DD-RSH-CAM, on the same lattice but without dispersion forces. The perfect cell's atoms moved by up to 0.02 Å, which gained 0.13 eV, and the defect's structures were given the same moves beforehand. The valence-band top and the gap of 1.32 eV are DD-RSH-CAM's by our DFT code for the crystal's own cell, whose atoms were relaxed likewise, but on a k-mesh and with its symmetry kept. That narrowed the gap by 0.13 eV. DD-RSH-CAM's share of exact exchange falls from 100% at short range to 8% at long range, which is the inverse of the crystal's electronic permittivity, and is half way between at 0.3 Å. Where a band edge is made of d levels whose shell isn't full, DD-RSH-CAM's gap can be far too wide: by 1 to 3 eV in the monoxides from MnO to NiO (Liu et al., 2020, J. Phys.: Condens. Matter 32, 015502). In our tests it is 0.7 eV too wide in TiO₂, whose shell is empty, and in LiCoO₂, whose cobalt has no moment, it is 6.5 eV where HSE06 gives 4.2.", "At each structure's end our DFT code searched for a lower electronic state, with the net spin free. The atoms were held in that search, so it can miss a state that is lower only once they have moved. At a charge of −1 the state that counts is that search's, with opposed moments and no net spin, and lies 0.07 eV below the state with two unpaired electrons from which the search began, which is part of its gain on relaxing.", "With r²SCAN+rVV10, VASP also relaxed the states that are stable or nearly so in a larger supercell, of 96 atoms whose images lie 12.7 Å apart, and corrected them likewise. That changed their energies by +0.11 eV at +2, +0.10 eV at +1, +0.12 eV at 0, +0.09 eV at −1, +0.17 eV at −2 and +0.07 eV at −3. In that cell they and the perfect crystal were last relaxed with four k-points in place of one, which by itself changed their energies by up to 0.11 eV. But at +2 the run with four can't be used, as it didn't finish, moved the far atoms too or brought one of the defect's levels into a band. So the energy there is less sure, and takes that change from the nearest charge that has its own. DD-RSH-CAM wasn't run in that cell, and its energies at those charges are given the same changes. Any other charge takes the change of the nearest one that was repeated.", "As the Fermi level rises through the gap, the defect's charge goes from +1 to 0, then −1, then −2. (+1/0) lies 0.03 eV above the valence-band top and 1.29 eV below the conduction-band bottom. (0/−1) lies 0.43 eV above the valence-band top and 0.89 eV below the conduction-band bottom. (−1/−2) lies 0.99 eV above the valence-band top and 0.33 eV below the conduction-band bottom.", "Counting from the valence-band top, the study from r²SCAN+rVV10's energies, in HSE06's gap of 1.4 eV, has (+1/0) at 0.22 eV; (0/−1) at 0.59 eV; (−1/−2) at 1.11 eV. That puts (+1/0) 1.20 eV, (0/−1) 0.83 eV and (−1/−2) 0.31 eV below HSE06's conduction-band bottom.", "At a charge of −1, it has 4 S at 2.35 Å and 2 Mo at 2.82 Å, where Mo had 6 S at 2.39 Å (of which 2 S are now 2.87 to 3.04 Å away), and lies 0.6 Å off the site. At a charge of 0, with three unpaired electrons and 70% of the atoms' spin on six Mo, it has 5 S at 2.36 to 2.84 Å and 2 Mo at 2.87 Å, where Mo had 6 S at 2.39 Å (of which 1 S is now 3.02 Å away), and lies 0.5 Å off the site. At a charge of −2, with one unpaired electron and 55% of the atoms' spin on three Mo, it has 4 S at 2.33 Å and 2 Mo at 2.82 Å, where Mo had 6 S at 2.39 Å (of which 2 S are now 2.98 to 3.03 Å away), and lies 0.6 Å off the site. At a charge of +1, with two unpaired electrons and 69% of the atoms' spin on four Mo, it has 5 S at 2.36 to 2.63 Å and 2 Mo at 2.86 Å, where Mo had 6 S at 2.39 Å (of which 1 S is now 3.16 Å away), and lies 0.5 Å off the site.", "The defect's own relaxation in DD-RSH-CAM gained 0.02 eV at +3, 0.03 eV at +2, 0.02 eV at +1, 0.01 eV at 0, 0.08 eV at −1, 0.02 eV at −2 and 0.01 eV at −3.", "At a charge of −2 the defect can capture a hole from the valence-band top, which frees 0.99 eV. The atoms then move, by 1.3 amu^½ Å in mass-weighted distance, and give 0.05 eV to phonons, so the emission peaks at 0.94 eV. They relax too little within the cell for the phonons' energy to be told from noise, but by a classical estimate the band is 0.12 eV wide at half its height at 300 K. As it came, that energy is 37 meV, for a Huang–Rhys factor of 1.3, which is only for information. The two states' parabolas cross 4.5 eV up, which is the classical barrier to capture without light. Any error in DD-RSH-CAM's gap passes into these energies. This isn't the light of a transition within Au's own d or f shells, which wasn't calculated. With so little relaxation the barrier can't be told from noise either. This hybrid's light, as it's calculated here, wasn't checked against measurement. This capture's relaxation rests on one k-point in the first supercell, and has no usable check on more. ", "Each layer's mean position in its plane was held, since in a supercell one defect can make whole layers slide, as it couldn't in a large crystal. Where Au has a partly filled d or f shell, its levels are less sure, since its starting structures and spins come from semilocal functionals, and a hybrid too can misplace such a shell.", "The level (+1/0) lies so near the valence-band top that the charge +1 may not be stable."]}, "run_times": ["HSE06 single point, with a search for lower states, in our DFT code (48 atoms): 13 s on one H100.", "HSE06 relaxation, with a search for lower states, in our DFT code (48 atoms): 10 s on one H200.", "HSE06 band edges of the host in our DFT code, 2 runs (3 atoms): 6 to 12 s each on 16 vCPUs (AMD EPYC).", "HSE06 relaxation of the host's own cell in our DFT code (3 atoms): 12 s on 8 vCPUs (AMD EPYC).", "HSE06 relaxation, with a search for lower states, in our DFT code, 12 runs (48 atoms): 220 to 2,619 s each on 8 vCPUs (AMD EPYC, Intel Xeon).", "DD-RSH-CAM single point, with a search for lower states, in our DFT code (48 atoms): 26 s on one H200.", "DD-RSH-CAM relaxation, with a search for lower states, in our DFT code (48 atoms): 13 s on one H200.", "DD-RSH-CAM band edges of the host in our DFT code, 2 runs (3 atoms): 7 to 18 s each on 16 vCPUs (AMD EPYC).", "DD-RSH-CAM relaxation of the host's own cell in our DFT code (3 atoms): 15 s on 8 vCPUs (Intel Xeon).", "DD-RSH-CAM relaxation, with a search for lower states, in our DFT code, 12 runs (48 atoms): 386 to 2,557 s each on 8 vCPUs (AMD EPYC, Intel Xeon).", "HSE06 single point, with a search for lower states, in our DFT code (48 atoms): 194 s on 8 vCPUs (AMD EPYC).", "DD-RSH-CAM single point, with a search for lower states, in our DFT code (48 atoms): 270 s on 8 vCPUs (AMD EPYC).", "HSE06 single point of a reference in our DFT code, 2 runs (1 atoms): 9 to 11 s each on 8 vCPUs (AMD EPYC).", "r²SCAN+rVV10 single point, with a search for lower states, in our DFT code, 5 runs (48 atoms): 65 to 292 s each on 8 vCPUs (AMD EPYC, Intel Xeon).", "r²SCAN+rVV10 single point of a reference in our DFT code, 2 runs (1 atoms): 4 s each on 8 vCPUs (AMD EPYC)."]}